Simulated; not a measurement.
{"formula": "Rb3PmTb2Se6", "space_group": "C2/m", "property": "effective masses", "method": {"name": "r²SCAN+rVV10 without spin–orbit coupling or phonons, as the bare bands' conductivity masses, averaged over each edge's carriers at 300 K", "program": "Our DFT code and BoltzTraP2 26.3.1", "known_error": "We have no test with 4f electrons in the core, and in our tests against HSE06 with spin–orbit coupling, r²SCAN's mean masses were 8% off for the electrons of 12 semiconductors and 13% off for the holes of nine, which were mostly too light."}, "notes": ["A carrier's mass is the harmonic mean over directions.", "The distance to the next band is the least at one k-point, among the states within 0.1 eV of the edge.", "Real 4f levels, which are left out, can lie within the gap, and then take the place of a band edge.", "Spin–orbit coupling splits a degenerate valence top, and can make the holes' density-of-states mass lighter.", "Coordinates of k are in the reciprocal axes of the conventional cell.", "The remaining notes are on the crystal's structure and ground state.", "Pm and Tb are calculated as trivalent, with their 4f electrons held in the core, so those moments and levels are left out. Their PAW files are pslibrary's, regenerated with an added f projector that was set by agreement with VASP.", "The gap in r²SCAN+rVV10 is usually too narrow, but the 4f levels that are left out, above all Pr's and Tb's, can really lie inside a wide gap, and make the real one narrower still."], "structure": {"cell": {"a": 7.344, "b": 12.72, "c": 8.272, "beta": 107.22}, "sites": [["Rb", "2a", 0, 0, 0], ["Rb", "4g", 0, 0.3347, 0], ["Pm", "2d", 0, 0.5, 0.5], ["Tb", "4h", 0, 0.1668, 0.5], ["Se", "4i", 0.2275, 0, 0.6992], ["Se", "8j", 0.236, 0.3306, 0.6997]], "relaxed_in": "r²SCAN+rVV10", "starting_structure": "a calculated one from the Alexandria database"}, "values": {"electron_mass_mₑ": 0.52, "electron_masses_by_direction_mₑ": {"along b": 0.46, "along a": 0.46, "normal to the ab plane": 0.69}, "electron_density_of_states_mass_mₑ": 1.3, "effective_density_of_conduction_states_at_300_K_per_cm3": 3.8e+19, "conduction_bottom_at": "zone-boundary point k = (0, 1, 0)", "distance_to_the_next_conduction_band_eV": 0.34, "hole_mass_mₑ": 0.74, "hole_masses_by_direction_mₑ": {"along b": 0.53, "along a": 0.53, "normal to the ab plane": 3.3}, "hole_density_of_states_mass_mₑ": 1.4, "effective_density_of_valence_states_at_300_K_per_cm3": 4.3e+19, "valence_top_at": "Γ", "distance_to_the_next_valence_band_eV": 0.0}, "ground_state": {"method": "r²SCAN+rVV10", "program": "our DFT code", "energy_above_hull_meV_per_atom": 1, "magnetic_order_without_4f_moments": "none"}, "notes_on_the_results": {"notes": ["Two bands meet at the valence top, to within 5 meV."]}, "run_times": {"this_property": ["Our DFT code, r²SCAN+rVV10 single point with band energies, 6 runs (12 atoms, 3×3×3 k-mesh): from 11 s (bands at 55 k-points) to 32 s (bands at 320 k-points) on 16 vCPUs (Intel Xeon), summing to 2.5 min.", "BoltzTraP2, band interpolation and Boltzmann transport (12 atoms, 6 bands, 682 irreducible k-points): 35 s on 4 vCPUs (AMD EPYC).", "Together these used 42 vCPU-minutes."]}}